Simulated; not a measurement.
{"formula": "CuAuF5", "space_group": "C2/c", "property": "magnetic ordering temperature, exchange couplings and magnons", "method": {"name": "r²SCAN+U+rVV10 (U = 3 eV on Cu) fit to collinear orders' energies, with a classical Monte Carlo", "program": "The DFT code and UppASD 6.0.2", "known_error": "Our tests had too few crystals with such spins to give its error."}, "notes": ["These values belong to the calculated collinear order, which may well not be the real one, and another order would have others.", "The couplings are from the energies of collinear orders, with the relaxed crystal held. 16 runs were made, in cells of up to 28 atoms. The k-meshes have 30 to 60 points.", "The Curie–Weiss temperature is much rougher than an ordering temperature, and can have the wrong sign where couplings compete.", "With the same couplings, quantum spins S would have mean-field and Curie–Weiss temperatures (S + 1)/S times as large as these classical ones.", "With a U the couplings and magnons may still be too strong. Classical spins order too low, which can hide that in the temperature.", "The values leave out spin–orbit coupling.", "The remaining notes are on the crystal's structure and ground state.", "In our tests on five chlorides and bromides, the gap in r²SCAN with a U was up to 1.5 eV too narrow. We have tested no fluoride, whose gap may be several eV too narrow.", "With spin–orbit coupling a gap in r²SCAN+U+rVV10 is usually too narrow, so it needn't be nearer the real one than the gap without.", "r²SCAN+U+rVV10 can choose the wrong magnetic order, or give one to a crystal that really has none.", "Where Cu is beyond divalent, the gap and the moments can be false: r²SCAN with a U gave both to LaCuO₃, whose films are paramagnetic metals (Wang et al., arXiv:2504.07369, 2025)."], "caution": "Some of these results are doubtful; see the notes after them.", "structure": {"cell": {"a": 6.682, "b": 7.925, "c": 6.889, "beta": 93.05}, "sites": [["Cu", "4a", 0, 0, 0], ["Au", "4e", 0, 0.3796, 0.25], ["F", "4e", 0, 0.8995, 0.25], ["F", "8f", 0.1287, 0.1936, 0.3918], ["F", "8f", 0.1523, 0.4491, 0.8938]], "relaxed_in": "r²SCAN+U+rVV10 (U = 3 eV on Cu)", "starting_structure": "a calculated one from the Alexandria database"}, "values": {"neel_temperature_K": null}, "ground_state": {"method": "r²SCAN+U+rVV10", "program": "dft", "energy_above_hull_meV_per_atom": 64, "magnetic_order": "antiferromagnetic"}, "notes_on_the_results": {"notes": ["Without a U, this fit gave KCuF₃ five times its measured temperature, so with spins on Cu none of the figures below is given as a value.", "They are fitted to E = −Σ J e·e over pairs of unit vectors, so a positive J favours parallel spins. There are 7 couplings, out to 7.4 Å, which take in those of longer bonds. Of the couplings, 3 are too small to tell from none, and taken as none. The fit has no separate term for one bond within that reach, at 6.32 Å, so its coupling is either missing or taken in by others. The fit misses the energies by 0.02 meV per spin, where those energies span 5.8 meV per spin. The spins are Cu 1.0 μB, by the orders' net moments. One of the orders lies 0.16 meV per spin below the calculated order.", "The chief couplings in meV, each with the first atom's number of such neighbours and how their spins lie: Cu–Cu −2.76 (2 at 3.44 Å, opposed), +0.05 (2 at 5.18 Å, parallel), +0.06 (4 at 6.12 Å, opposed), +0.06 (2 at 6.89 Å, parallel).", "All of one atom's couplings add up to: Cu +5.49 meV. In such a sum each counts as positive where it favours this order. In the model, parallel spins lie 5.3 meV per spin above this order, with the structure held.", "Cooled in UppASD, the model ends in another collinear order, 0.15 meV per spin below this order. That gain is 5.1% of the cooled state's energy. In that state the Cu–Cu pairs at 5.18 Å that are parallel in this order have a mean cosine of −1.00, and the Cu–Cu pairs at 6.12 Å that are opposed in this order have a mean cosine of +1.00.", "In a classical Monte Carlo (UppASD) the cooled state orders at 4.9 K, against 22 K in mean field. That state isn't the collinear order that was calculated. Its couplings of over a twentieth of the strongest join the spins only into chains. The Monte Carlo's figure then rests on what little holds the order together, and on the shape of the sample that was simulated, so it isn't given as a value. Whether and where the real crystal orders would also depend on quantum fluctuations and on the anisotropy, which is left out. The Curie–Weiss temperature is −20 K for these classical spins.", "The remaining notes are on the crystal's structure and ground state.", "Another structure of this formula, a measured one (COD 1510115) in space group P-1, lies 57 meV per atom below the crystal."]}, "run_times": {"this_property": ["r²SCAN+U+rVV10 single point, 15 runs (spin-polarised): from 10 s (28 atoms, 36 k-points) to 25 s (28 atoms, 32 k-points) on 16 vCPUs (AMD EPYC), summing to 4.0 min.", "r²SCAN+U+rVV10 single point (14 atoms, 60 k-points, spin-polarised): 19 s on 4 vCPUs (AMD EPYC).", "UppASD, classical Heisenberg Monte Carlo temperature scan with the model's ground state (2 spins and 10 couplings per cell, supercells of some thousands of spins): 36 s on 16 vCPUs (AMD EPYC).", "Together these used 76 vCPU-minutes."]}}